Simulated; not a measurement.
{"formula": "AcScO3", "space_group": "Imma", "property": "Bader charges", "method": {"name": "r²SCAN, with Bader's analysis of the density", "program": "our DFT code", "known_error": "In our tests on over 100 crystals, our DFT code's and VASP's mean charges of an element differed by 0.01 e in the median, and by about 0.3 e at most, in perchlorates, where our DFT code's match a calculation with all the electrons."}, "notes": ["A Bader charge is not an oxidation state: in a salt it's usually smaller, and in an alloy it also counts how the atoms share the space.", "Our own script averages the atoms' charges, and gives any maximum of the density on a bond between two like atoms of a non-metal or metalloid to those atoms.", "The values leave out spin–orbit coupling.", "The remaining notes are on the crystal's structure and ground state.", "The gap in r²SCAN is typically 20 to 30% too narrow, by our tests."], "structure": {"cell": {"a": 5.786, "b": 8.199, "c": 5.847}, "sites": [["Sc", "4a", 0, 0, 0], ["Ac", "4e", 0, 0.25, 0.4903], ["O", "4e", 0, 0.25, 0.9149], ["O", "8g", 0.25, 0.0478, 0.25]], "relaxed_in": "r²SCAN", "starting_structure": "a calculated one from the Alexandria database"}, "values": {"mean_charges_e": {"Sc": 2.07, "Ac": 2.25, "O": -1.44}, "mean_basin_volumes_Å3": {"Sc": 8.0, "Ac": 21.0, "O": 13.4}}, "ground_state": {"method": "r²SCAN", "program": "our DFT code", "energy_above_hull_meV_per_atom": 0, "magnetic_order": "none"}, "run_times": {"this_property": ["Our DFT code, r²SCAN single point with Bader charges (10 atoms, 300 k-points): 33 s on 4 vCPUs (Intel Xeon)."]}}